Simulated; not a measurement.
{"formula": "TiNi5Al4", "space_group": "P4/mmm", "property": "Bader charges", "method": {"name": "r²SCAN, with Bader's analysis of the density", "program": "our DFT code", "known_error": "In our tests on over 100 crystals, our DFT code's and VASP's mean charges of an element differed by 0.01 e in the median, and by about 0.3 e at most, in perchlorates, where our DFT code's match a calculation with all the electrons."}, "notes": ["Sites are numbered by element in the order of the structure's list, and are given only where an element's atoms differ by 0.05 e or more.", "A Bader charge is not an oxidation state: in a salt it's usually smaller, and in an alloy it also counts how the atoms share the space.", "Our own script averages the atoms' charges, and gives any maximum of the density on a bond between two like atoms of a non-metal or metalloid to those atoms.", "Electrons between the atoms, as in an electride, count as an atom's unless the density has a maximum there.", "The remaining notes are on the crystal's structure and ground state.", "r²SCAN can give a metal moments that are too large, or that the real one lacks, and can choose the wrong order."], "caution": "The crystal's structure or ground state is in some doubt; see the notes after the results.", "structure": {"cell": {"a": 2.843, "c": 14.919}, "sites": [["Ti", "1a", 0, 0, 0], ["Ni", "1d", 0.5, 0.5, 0.5], ["Ni", "2h", 0.5, 0.5, 0.1136], ["Ni", "2h", 0.5, 0.5, 0.3069], ["Al", "2g", 0, 0, 0.2088], ["Al", "2g", 0, 0, 0.4034]], "relaxed_in": "r²SCAN", "starting_structure": "a calculated one from the Alexandria database"}, "values": {"mean_charges_e": {"Ti": 1.29, "Ni": -1.76, "Al": 1.87}, "charges_of_unlike_sites_e": {"Ni1": -1.89, "Ni2": -1.57, "Ni3": -1.87}, "mean_basin_volumes_Å3": {"Ti": 10.3, "Ni": 17.4, "Al": 5.8}}, "ground_state": {"method": "r²SCAN", "program": "our DFT code", "energy_above_hull_meV_per_atom": 45, "magnetic_order": "antiferromagnetic", "kind_of_order_is_decided_in_this_method": false}, "notes_on_the_results": {"notes": ["The remaining notes are on the crystal's structure and ground state.", "The magnetic order is undecided, since the lowest states are too close to rank with confidence."]}, "run_times": {"this_property": ["Our DFT code, r²SCAN single point with Bader charges (20 atoms, 392 k-points, spin-polarised): 76 s on 16 vCPUs (AMD EPYC)."]}}